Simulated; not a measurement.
{"formula": "Cs2NaTl3Cl6", "space_group": "C2/m", "property": "effective masses", "method": {"name": "r²SCAN+rVV10 without spin–orbit coupling or phonons, as the bare bands' conductivity masses, averaged over each edge's carriers at 300 K", "program": "The DFT code and BoltzTraP2 26.3.1"}, "notes": ["A carrier's mass is the harmonic mean over directions.", "The distance to the next band is the least at one k-point, among the states within 0.1 eV of the edge.", "Spin–orbit coupling on its heavy atoms can change the masses markedly.", "Coordinates of k are in the reciprocal axes of the conventional cell.", "The remaining notes are on the crystal's structure and ground state.", "Without spin–orbit coupling, the gap in r²SCAN+rVV10 of a halide of Tl or Pb is typically about 10% too narrow.", "With spin–orbit coupling a gap in r²SCAN+rVV10 is usually too narrow, so it needn't be nearer the real one than the gap without."], "caution": "Some of these results are doubtful; see the notes after them.", "values": {"electron_mass_mₑ": 0.56, "electron_masses_by_direction_mₑ": {"at 5° from a": 0.5, "along b": 0.56, "at 5° from the normal to the ab plane": 0.64}, "electron_density_of_states_mass_mₑ": 0.54, "effective_density_of_conduction_states_at_300_K_per_cm3": 1e+19, "conduction_bottom_at": "zone-boundary point k = (0, 0, 0.5)", "distance_to_the_next_conduction_band_eV": 0.84, "hole_mass_mₑ": 3.3, "hole_masses_by_direction_mₑ": {"at 4° from [101]": 2.5, "along [10−1]": 3.6, "along b": 4.1}, "hole_density_of_states_mass_mₑ": 6.4, "effective_density_of_valence_states_at_300_K_per_cm3": 4e+20, "valence_top_at": "near k = (0.59, 0, −0.03)", "distance_to_the_next_valence_band_eV": 0.0}, "structure": {"cell": {"a": 8.044, "b": 13.74, "c": 7.644, "beta": 109.89}, "sites": [["Cs", "4g", 0, 0.3354, 0], ["Na", "2a", 0, 0, 0], ["Tl", "2d", 0, 0.5, 0.5], ["Tl", "4h", 0, 0.1689, 0.5], ["Cl", "4i", 0.2061, 0, 0.7339], ["Cl", "8j", 0.2201, 0.142, 0.2386]], "relaxed_in": "r²SCAN+rVV10", "starting_structure": "a calculated one from the Alexandria database"}, "ground_state": {"method": "r²SCAN+rVV10", "program": "dft", "energy_above_hull_meV_per_atom": 58, "magnetic_order": "none"}, "notes_on_the_results": {"on_the_method": {"known_error": "We have no test on bands as narrow as its holes', whose masses depend strongly on the functional, and whose real carriers often hop as small polarons."}}, "run_times": {"this_property": ["r²SCAN+rVV10 single point with band energies, 5 runs (12 atoms, 3×3×3 k-mesh): from 9 s (bands at 46 k-points) to 25 s (bands at 320 k-points) on 16 vCPUs (Intel Xeon), summing to 87 s.", "r²SCAN+rVV10 single point with band energies, 2 runs (12 atoms, 3×3×3 k-mesh): 11 s (bands at 1 k-point) and 13 s (bands at 10 k-points) on 4 vCPUs (Intel Xeon).", "BoltzTraP2, band interpolation and Boltzmann transport (12 atoms, 4 bands, 552 irreducible k-points): 16 s on 4 vCPUs (Intel Xeon).", "Together these used 26 vCPU-minutes."]}}